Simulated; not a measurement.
{"formula": "Sc2Co5ZnSi2", "space_group": "P4/mbm", "property": "relaxed structure and formation energy", "method": {"name": "r²SCAN", "program": "dft", "known_error": "On magnetic metals in our tests, it missed measured formation enthalpies by 0.08 eV per atom and volumes by 2% on average. Its competing phases and elements may have used any of our builds. Put on one zero, their energies agreed within 0.13 meV per atom in nine of ten, but about one magnetic run in fifty ended in another state."}, "notes": ["A learned potential took the relaxation's first steps, and DFT finished it. No distortion of lower symmetry was looked for, except any that an order of spins or orbitals brings, so the crystal may be unstable against one.", "The hull is built from a list of measured and predicted phases of these elements, in the same method. Most of those were relaxed by a learned potential and then loosely by DFT, which in a few left the potential's cell as it was.", "In our tests the cohesive energies of 22 transition metals missed by 0.4 eV per atom on average, and a compound carries its elements' errors in proportion.", "The states at the Fermi level are averaged over about 0.1 eV.", "A label such as Co1 counts that element's sites, in the structure's order.", "Our list of phases has no other structure of this formula, so none was compared.", "r²SCAN puts the magnetic metals Cr, Fe and Co too low in energy beside many of their compounds, so one that has been made can seem unstable, most of all where that element is among its competing phases. In our tests, the formation energies of CoSb, Co₂P, Zr₂Co, HfCo₂, FeGe, FeSi and Cr₃Si lay about 0.1 to 0.2 eV per atom above measured ones, but those of Pt's alloys with Cr or Fe (CrPt₃, FePt, FePt₃ and Fe₃Pt) lay about as far below.", "r²SCAN can give a metal moments that are too large, or that the real one lacks, and can choose the wrong order."], "values": {"formation_energy_eV_per_atom": -0.371, "energy_above_hull_meV_per_atom": 120, "cohesive_energy_eV_per_atom": 4.62, "band_gap_eV": 0.0, "states_at_fermi_level_per_eV_per_atom": 0.33, "unenhanced_sommerfeld_coefficient_mJ_per_K2_per_mol_of_atoms": 0.79, "density_g_per_cm3": 6.4, "volume_Å3_per_atom": 13.14, "magnetic_order": "antiferromagnetic", "kind_of_order_is_decided_in_this_method": true, "net_moment_μB_per_formula_unit": 0.0, "dimensions_of_bonding": 3, "is_polar": false, "nearest_neighbours_Å": {"Co–Si": 2.24, "Co–Zn": 2.55, "Sc–Si": 2.62}, "neighbours": {"Sc": "3 Si (1 at 2.62 and 2 at 2.75 Å), 10 Co (2 at 2.74, 4 at 2.86 and 4 at 2.90 Å) and 2 Sc at 3.16 Å", "Co1": "4 Si at 2.24 Å, 4 Co at 2.72 Å and 4 Sc at 2.74 Å", "Co2": "2 Si at 2.26 Å (89° apart), 2 Zn at 2.55 Å, 4 Co (1 at 2.72, 2 at 2.83 and 1 at 2.89 Å) and 4 Sc (2 at 2.86 and 2 at 2.90 Å)", "Zn": "8 Co at 2.55 Å [cube]", "Si": "6 Co (2 at 2.24 and 4 at 2.26 Å) and 3 Sc (1 at 2.62 and 2 at 2.75 Å)"}, "shortest_distances_of_other_pairs_Å": {"Zn–Zn": 3.16, "Si–Si": 3.16, "Sc–Zn": 3.37, "Zn–Si": 3.62}, "lowest_mixture_of_other_formulas": [{"formula": "Sc6Co16Si7", "space_group": "Fm-3m", "share_of_atoms": 0.821, "formation_energy_eV_per_atom": -0.541, "structure_is_from": "the Materials Project"}, {"formula": "ScZn3", "space_group": "Pnma", "share_of_atoms": 0.075, "formation_energy_eV_per_atom": -0.359, "structure_is_by_analogy": true}, {"formula": "Sc6Zn23Si", "space_group": "Fm-3m", "share_of_atoms": 0.057, "formation_energy_eV_per_atom": -0.345, "structure_is_by_analogy": true}, {"formula": "Co", "share_of_atoms": 0.047}], "energy_above_that_mixture_meV_per_atom": 120}, "structure": {"cell": {"a": 9.122, "c": 3.157}, "sites": [["Sc", "4g", 0.174, 0.674, 0], ["Co", "2c", 0, 0.5, 0.5], ["Co", "8j", 0.0664, 0.2094, 0.5], ["Zn", "2a", 0, 0, 0], ["Si", "4g", 0.3771, 0.8771, 0]], "relaxed_in": "r²SCAN", "before_relaxation": {"source": "a calculated one from the Alexandria database", "space_group": "P4/mbm", "cell": {"a": 9.057, "c": 3.219}, "sites": [["Sc", "4g", 0.1743, 0.6743, 0], ["Co", "2c", 0, 0.5, 0.5], ["Co", "8j", 0.0663, 0.2104, 0.5], ["Zn", "2a", 0, 0, 0], ["Si", "4g", 0.3758, 0.8758, 0]]}}, "notes_on_the_results": {"notes": ["The formation energy is relative to hcp Sc (ferromagnetic in r²SCAN, unlike the real metal; the moments lower that metal by about 40 meV per Sc atom), ferromagnetic fcc Co (lower in r²SCAN than its usual form), hcp Zn and diamond Si."]}, "run_times": {"relaxation_and_ground_state": ["The learned potential PET-OMat, first guess at the structure, which DFT may not use (20 atoms): 7 s on 4 vCPUs (AMD EPYC).", "r²SCAN single point, 3 runs (20 atoms): from 17 s (162 k-points, light settings) to 25 s (32 k-points, spin-polarised) on 4 vCPUs, summing to 61 s.", "r²SCAN single point, 39 runs (spin-polarised): from 11 s (20 atoms, 180 k-points, light settings) to 3.1 min (40 atoms, 112 k-points, light settings) on 16 vCPUs, summing to 33 min.", "r²SCAN relaxation, 7 runs (spin-polarised): from 17 s (20 atoms, 144 k-points, 6 steps) to 90 s (40 atoms, 72 k-points, 10 steps) on 16 vCPUs, summing to 5.7 min.", "r²SCAN single point (40 atoms, 90 k-points, spin-polarised, light settings): 2.0 min on 16 vCPUs (AMD EPYC).", "r²SCAN single point with band energies (20 atoms, 324 k-points, bands at 174 k-points, spin-polarised): 83 s on 16 vCPUs (Intel Xeon).", "Together these used 11 vCPU-hours."]}}